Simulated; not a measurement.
{"series": "Guests put into the same voids of amorphous Ru₄₆W₂₈N₂₆, in which only the guest changes", "guest": "Y", "host": "amorphous Ru₄₆W₂₈N₂₆", "what": "One extra Y atom, put in turn into each cell's roomiest void and the roomiest that lies 4.5 Å or more from that, and the lowest way that was found out of the place in which it comes to rest. That can be the site of a host atom, which it has pushed away. These are single hops, often uphill or with neighbours moving too, and not a path across the film.", "method": "Plane-wave PAW DFT in our DFT code, in neutral cells at the host's own lattice, with a Gaussian smearing of 0.1 eV and no vibrational terms. r²SCAN relaxed the atoms to about 0.025 eV/Å, and ran climbing-image elastic bands to 0.06, at the one k-point (¼, ¼, ¼) and without the program's default test that a top has only one unstable direction. Its energies are single points with a search for lower electronic states, on a shifted 2×2×2 mesh, with a smooth cutoff centred on 510 eV, and are extrapolated to no smearing. PBEsol and RPBE have the same structures, scaled to the host's volume in that functional, with no relaxation or search of their own, so a very low barrier can come out negative. They start from r²SCAN's state, or for a foreign guest from V to Ni afresh, with a moment on it.", "search": "The learned potential PET-MAD-S 1.6 let the guest fall, up to six times, to any lower state that it found within 2 Å or behind a barrier under 0.3 eV. It then pulled it in up to 16 directions until it rested in a well 2 Å or more away, and relaxed up to six of those paths. r²SCAN ran up to four of the lowest. From r²SCAN's start, another learned potential then made bands to up to 32 points around the guest, and r²SCAN ran up to three of the lowest. Where r²SCAN met a lower start, both searches proposed again from there, for up to six rounds in all. r²SCAN's lowest band from the last start that moves the guest 1.8 Å or more is given, with any that ends in a well preferred.", "definitions": "The solution energy is the cell's with the guest, less the host's and that of an atom of the guest's element. Where the host relaxed to a lower state once the guest was taken out, that state is the reference (host_settled_by_eV). The barrier is the path's top over its start, and the top over the element is the sum of those two. Any settling of the glass along the path counts in its top and end. Where the guest's resting place includes the chief moves of a still lower state, which the same cell reached once a guest was taken out in another run, that one is the reference (host_settled_in_another_run_by_eV). An element's reference is its crystal, relaxed in each functional: hexagonal close-packed Y (μB an atom: 0.7 in r²SCAN, though the real metal is no magnet). A rate is (kT/h) exp(−barrier/kT), with that prefactor assumed, for a guest that is already at the start. It ignores the hop back, and so is no rate of diffusion. Neighbours lie within 0.45 Å of the sum of the two covalent radii. Charges and volumes are Bader's, and are null where the program warned of unstable basins at or beside the guest, and for Be, whose charges proved erratic. Moments are Hirshfeld's, and in a host that is otherwise no magnet a small one on the cell alone may be an artefact. atoms_near lists those within 3.6 Å of the guest, by their x, y and z from it in Å. band is at the one k-point, and gives each image's distance of the guest from its start in Å, and its energy in eV. Of the other bands, an unfinished one was usually stopped as too high, so its top is no saddle, and one to no well ends under 0.05 eV below its top. band's_warnings are the program's own codes. estimated_change_at_a_relaxed_volume_eV comes from the pressures and the bulk modulus, and isn't included in any value.", "lab_check": "This missed its check. It rests on three loose measurements of Cu's activation energy, with a mark of 25% on average. The last probably includes the energy of solution, and our mean top over the element is 58% under it. We found no value that we could use for amorphous Ta–N, Ta–Si–N, Ti–Si–N, W–N or a carbide. In 32 scored cases in metallic glasses the same barrier was on average 53% off, and too low in all. So these single hops' barriers and rates shouldn't be taken for those of long-range diffusion. No solution energy was checked.", "known_errors": "Sites differ, so in nitrides and carbides a case's mean solution energy has a standard error of about 0.24 eV (34% of its typical size), and its mean barrier one of 0.23 eV (18%). In other hosts those are 0.16 eV (26%) and 0.18 eV (16%). A missed path leaves a barrier too high, and a missed site leaves a solution energy too high and usually its barrier too low. A settling of the glass that no run exposed counts as binding, and leaves a solution energy too low. The later rounds of the search lowered the first round's top by over 0.1 eV in 161 of 791 voids. In 5% of hops the motion across the top is chiefly the host's, so the barrier of the guest's own step may differ. In 15 cases, a search twice as hard from another seed moved 90 solution energies by a mean of 0.24 eV (31% of their mean size): 22 down and 14 up by over 0.1 eV, and at worst by 2.0. It moved 88 barriers by a mean of 0.29 eV (22% of their mean size): 22 down and 24 up by over 0.1 eV, and at worst by 2.5. It moved those 15 cases' mean barriers by a mean of 0.16 eV (12% of their mean size). Going from the one k-point to the mesh moved 1309 barriers of voids and vacancies by a mean of 0.05 eV (5% of their mean size), and a 3×3×3 mesh then moved 16 voids' barriers by a mean of 0.02 eV (1% of their mean size). VASP's r²SCAN, on the same structures, differed from 23 barriers by a mean of 0.005 eV (0.5% of their mean size). The test of a top's order left 13 voids' barriers unchanged, 12 of them in metallic glasses. Three more, in trial cells of nitrides, gave no comparison, as the repeat found a lower start. No larger cell was tried.", "the_host": {"cells": "3 periodic cells with no surface, chosen from four or five for a low energy and no strong Bragg peak, though so small a cell can be partly ordered or demixed. Learned potentials quenched them from the melt (NEP89, under 1 GPa, at about 9 and 30 K/ps; PET-MAD-S 1.6 at about 200 K/ps), with springs to keep hot anions from pairing. The learned PET-MAD-S 1.6 annealed each briefly and kept whichever of 400 or more local disturbances, swaps of unlike atoms among them, lowered it, and r²SCAN relaxed it to about zero stress. Such a glass can still settle further, and a deposited film can be more porous, less pure or crystalline.", "atoms_in_a_cell": {"N": 28, "Ru": 50, "W": 30}, "in_r²SCAN_without_spin": {"density_g_cm3": 13.04, "one_cell's_rough_bulk_modulus_GPa": 260, "states_at_the_Fermi_level_per_eV_and_atom": 0.58, "mean_Bader_charges_e": {"N": -1.32, "Ru": -0.07, "W": 1.34}}}, "over_the_voids": {"solution_energy_eV": {"count": 6, "mean": {"r²SCAN": -2.03, "PBEsol": -1.96, "RPBE": -1.58}, "r²SCAN's_range": [-3.51, -0.31], "r²SCAN's_standard_error": 0.54, "methods'_agreement_beyond_0.05_eV": {"on_each_member's_sign": {"agree": 5, "disagree": 0, "too_close_to_tell": 1}, "on_each_pair's_order": {"agree": 15, "disagree": 0}}}, "barrier_eV": {"count": 6, "mean": {"r²SCAN": 1.62, "PBEsol": 1.65, "RPBE": 1.45}, "r²SCAN's_range": [0.33, 2.53], "r²SCAN's_standard_error": 0.35, "methods'_agreement_beyond_0.05_eV": {"on_each_member's_sign": {"agree": 6, "disagree": 0}, "on_each_pair's_order": {"agree": 13, "disagree": 0, "too_close_to_tell": 2}}}, "top_over_the_element_eV": {"count": 6, "mean": {"r²SCAN": -0.41, "PBEsol": -0.31, "RPBE": -0.12}, "r²SCAN's_range": [-2.16, 2.0], "r²SCAN's_standard_error": 0.74, "methods'_agreement_beyond_0.05_eV": {"on_each_member's_sign": {"agree": 5, "disagree": 0, "too_close_to_tell": 1}, "on_each_pair's_order": {"agree": 14, "disagree": 0, "too_close_to_tell": 1}}}}, "voids": [{"cell": 1, "solution_energy_eV": {"r²SCAN": -3.51, "PBEsol": -2.96, "RPBE": -2.87}, "barrier_eV": {"r²SCAN": 2.1, "PBEsol": 1.74, "RPBE": 1.87}, "top_over_the_element_eV": {"r²SCAN": -1.41, "PBEsol": -1.22, "RPBE": -1.0}, "end_over_start_eV": {"r²SCAN": 1.2, "PBEsol": 0.88, "RPBE": 0.95}, "log10_of_the_hop's_rate_per_s": {"100 °C": {"r²SCAN": -15.5, "PBEsol": -10.6, "RPBE": -12.3, "spread": 4.9}, "400 °C": {"r²SCAN": -2.6, "PBEsol": 0.1, "RPBE": -0.8, "spread": 2.7}}, "in_r²SCAN": {"start's_distance_from_the_void_Å": 0.3, "at_the_start": {"neighbours": {"N": {"count": 6, "shortest_Å": 2.34, "mean_Å": 2.43}, "Ru": {"count": 5, "shortest_Å": 2.95, "mean_Å": 3.19}, "W": {"count": 7, "shortest_Å": 3.03, "mean_Å": 3.26}}, "charge_e": 1.92, "volume_Å³": 12.5, "moment_μB": 0.0, "atoms_near": "N 0.38 1.55 1.72; N -1.25 -1.90 -0.58; N -2.25 0.60 0.42; N -0.14 2.23 -1.02; N 1.36 -2.07 0.35; N -1.14 0.39 -2.27; Ru -0.50 -2.65 1.19; W 0.43 1.33 -2.68; W -2.13 1.99 -1.04; W 1.71 -1.37 2.26; Ru -1.67 1.77 2.03; N 1.57 -0.28 -2.74; Ru 2.68 0.94 -1.48; W -2.95 -1.31 0.36; Ru 0.15 0.17 3.26; W 3.03 -1.20 -0.35; Ru 2.57 1.90 1.07; W -2.10 -1.25 -2.45; W -0.04 3.52 0.47"}, "host_atoms_displaced_over_1_Å_at_the_start": {}, "rise_in_the_cell's_pressure_on_insertion_GPa": 3.43, "estimated_change_at_a_relaxed_volume_eV": {"solution_energy": -0.2, "barrier": -0.05}, "at_the_top": {"neighbours": {"N": {"count": 7, "shortest_Å": 2.23, "mean_Å": 2.58}, "Ru": {"count": 2, "shortest_Å": 2.83, "mean_Å": 2.89}, "W": {"count": 7, "shortest_Å": 2.86, "mean_Å": 3.33}}, "charge_e": 1.87, "volume_Å³": 13.1, "moment_μB": 0.0, "atoms_near": "N 1.47 -0.44 1.61; N -2.40 0.06 0.21; N -0.84 2.08 -0.90; N 1.80 1.23 -1.18; N 0.92 -2.05 -1.07; Ru -0.30 -1.08 2.60; W -2.15 0.87 -1.67; W 1.82 -0.69 -2.14; Ru -2.17 -1.96 0.36; N -0.08 0.02 -3.01; N -2.16 -1.24 -1.73; W 0.79 2.99 -1.19; W 3.29 -0.16 0.59; W -2.64 0.38 2.11; N -1.99 2.24 1.64"}, "moving_most_across_the_top": "the guest", "at_the_end": {"neighbours": {"N": {"count": 6, "shortest_Å": 2.3, "mean_Å": 2.52}, "Ru": {"count": 2, "shortest_Å": 2.93, "mean_Å": 3.04}, "W": {"count": 7, "shortest_Å": 3.02, "mean_Å": 3.4}}, "charge_e": 1.99, "volume_Å³": 13.8, "moment_μB": 0.0}, "jump_Å": 2.5, "neighbours_left_behind": 10, "other_atoms_that_moved_over_1_Å": ["N 2.3", "W 1.9"], "band": [[0.0, 0.0], [0.1, 0.29], [0.3, 0.49], [1.1, 1.04], [2.1, 2.1], [2.5, 1.98], [2.5, 1.85], [2.5, 1.05], [2.5, 0.53], [2.5, 0.68], [2.5, 1.05]], "band_ended_unconverged_with_forces_eV_Å": {"at_its_top": 0.013, "largest": 0.068}, "other_bands'_tops_eV": ["2.53 (unfinished)"], "moved_with_spin": false, "rise_in_the_cell's_pressure_from_start_to_top_GPa": 0.41}}, {"cell": 1, "solution_energy_eV": {"r²SCAN": -2.99, "PBEsol": -2.82, "RPBE": -2.48}, "barrier_eV": {"r²SCAN": 0.83, "PBEsol": 0.89, "RPBE": 0.85}, "top_over_the_element_eV": {"r²SCAN": -2.16, "PBEsol": -1.93, "RPBE": -1.64}, "end_over_start_eV": {"r²SCAN": 0.74, "PBEsol": 0.59, "RPBE": 0.73}, "log10_of_the_hop's_rate_per_s": {"100 °C": {"r²SCAN": 1.6, "PBEsol": 0.8, "RPBE": 1.5, "spread": 0.8}, "400 °C": {"r²SCAN": 6.9, "PBEsol": 6.5, "RPBE": 6.8, "spread": 0.4}}, "in_r²SCAN": {"start's_distance_from_the_void_Å": 1.3, "at_the_start": {"neighbours": {"N": {"count": 5, "shortest_Å": 2.2, "mean_Å": 2.32}, "Ru": {"count": 5, "shortest_Å": 3.04, "mean_Å": 3.29}, "W": {"count": 6, "shortest_Å": 2.98, "mean_Å": 3.3}}, "charge_e": 1.93, "volume_Å³": 12.7, "moment_μB": 0.0, "atoms_near": "N -0.71 1.24 -1.68; N -0.36 -2.28 -0.10; N 0.53 -0.75 2.16; N 2.23 -0.72 -0.23; N -2.30 -0.29 0.68; W -1.49 -0.67 2.49; W 1.98 -1.82 1.35; Ru 1.16 1.53 -2.36; Ru 1.63 -1.17 -2.29; W -2.69 0.99 -1.26; N 0.69 2.28 2.10; Ru -0.88 -0.18 -3.10; Ru -1.26 2.40 1.94; N -2.40 2.42 0.32; W -0.27 -2.85 -2.01; W 3.30 0.92 -0.79"}, "host_atoms_displaced_over_1_Å_at_the_start": {"N": 3, "W": 2}, "rise_in_the_cell's_pressure_on_insertion_GPa": 2.92, "estimated_change_at_a_relaxed_volume_eV": {"solution_energy": -0.14, "barrier": 0.0}, "at_the_top": {"neighbours": {"N": {"count": 6, "shortest_Å": 2.3, "mean_Å": 2.49}, "Ru": {"count": 5, "shortest_Å": 2.93, "mean_Å": 3.16}, "W": {"count": 7, "shortest_Å": 2.99, "mean_Å": 3.62}}, "charge_e": 1.98, "volume_Å³": 13.2, "moment_μB": 0.0}, "moving_most_across_the_top": "N, 4.7 Å from the guest", "at_the_end": {"neighbours": {"N": {"count": 6, "shortest_Å": 2.31, "mean_Å": 2.5}, "Ru": {"count": 5, "shortest_Å": 2.87, "mean_Å": 3.11}, "W": {"count": 6, "shortest_Å": 2.96, "mean_Å": 3.59}}, "charge_e": 1.95, "volume_Å³": 13.3, "moment_μB": 0.0}, "jump_Å": 2.35, "neighbours_left_behind": 7, "other_atoms_that_moved_over_1_Å": ["Ru 1.7"], "band": [[0.0, 0.0], [0.6, 0.23], [1.0, 0.42], [1.3, 0.56], [1.3, 0.88], [1.4, 0.86], [1.4, 0.67], [1.5, 0.71], [1.9, 0.88], [2.2], [2.4, 0.85]], "other_bands'_tops_eV": ["2.42 (unfinished)"], "proposed_paths_that_gave_no_band": 1, "moved_with_spin": false, "rise_in_the_cell's_pressure_from_start_to_top_GPa": -0.01}}, {"cell": 2, "solution_energy_eV": {"r²SCAN": -0.53, "PBEsol": -0.6, "RPBE": -0.12}, "barrier_eV": {"r²SCAN": 2.53, "PBEsol": 3.04, "RPBE": 2.4}, "top_over_the_element_eV": {"r²SCAN": 2.0, "PBEsol": 2.43, "RPBE": 2.28}, "end_over_start_eV": {"r²SCAN": 2.21, "PBEsol": 2.53, "RPBE": 2.05}, "log10_of_the_hop's_rate_per_s": {"100 °C": {"r²SCAN": -21.3, "PBEsol": -28.1, "RPBE": -19.6, "spread": 8.5}, "400 °C": {"r²SCAN": -5.8, "PBEsol": -9.6, "RPBE": -4.8, "spread": 4.8}}, "in_r²SCAN": {"start's_distance_from_the_void_Å": 1.1, "at_the_start": {"neighbours": {"N": {"count": 3, "shortest_Å": 2.37, "mean_Å": 2.64}, "Ru": {"count": 9, "shortest_Å": 2.72, "mean_Å": 3.02}, "W": {"count": 3, "shortest_Å": 2.95, "mean_Å": 3.1}}, "charge_e": 1.6, "volume_Å³": 13.1, "moment_μB": 0.0, "atoms_near": "N -1.81 -0.54 -1.43; N 2.04 -0.69 1.45; Ru 2.01 -1.81 -0.30; Ru -1.41 -0.44 2.35; Ru 0.63 2.67 -0.47; Ru 1.23 0.93 2.35; W -1.00 0.89 -2.63; N 0.76 1.77 -2.25; Ru -1.47 -2.57 0.60; Ru -3.04 0.25 0.05; Ru 0.81 -2.09 2.12; W -0.57 -2.14 -2.24; W -1.07 2.23 2.02; N 2.90 -0.42 -1.50; Ru 3.27 0.63 0.25; N 1.12 -2.96 -1.72"}, "host_atoms_displaced_over_1_Å_at_the_start": {"N": 2, "Ru": 1, "W": 1}, "rise_in_the_cell's_pressure_on_insertion_GPa": 3.22, "estimated_change_at_a_relaxed_volume_eV": {"solution_energy": -0.18, "barrier": -0.31}, "at_the_top": {"neighbours": {"N": {"count": 5, "shortest_Å": 2.28, "mean_Å": 2.47}, "Ru": {"count": 6, "shortest_Å": 2.65, "mean_Å": 3.07}, "W": {"count": 4, "shortest_Å": 2.81, "mean_Å": 3.01}}, "charge_e": 1.67, "volume_Å³": 12.4, "moment_μB": 0.0, "atoms_near": "N 2.25 -0.35 0.17; N -0.74 2.16 -0.79; N -1.76 -0.41 -1.71; N -0.19 -2.53 0.23; N 0.95 -1.16 -2.16; Ru 1.27 1.69 -1.60; Ru 0.80 -1.69 1.92; W -2.55 1.11 -0.38; W 1.74 -2.21 -0.70; Ru -0.77 2.55 1.30; Ru 2.11 0.70 2.16; W -2.16 -2.25 0.22; W -0.13 0.08 -3.21; N -3.13 -0.51 0.63; Ru -0.56 0.55 3.18"}, "moving_most_across_the_top": "Ru, 2.6 Å from the guest", "at_the_end": {"neighbours": {"N": {"count": 5, "shortest_Å": 2.31, "mean_Å": 2.56}, "Ru": {"count": 7, "shortest_Å": 2.62, "mean_Å": 3.07}, "W": {"count": 5, "shortest_Å": 2.94, "mean_Å": 3.25}}, "charge_e": 1.68, "volume_Å³": 12.7, "moment_μB": 0.0}, "jump_Å": 2.56, "neighbours_left_behind": 8, "other_atoms_that_moved_over_1_Å": ["Ru 1.6", "Ru 1.3", "Ru 1.0"], "band": [[0.0, 0.0], [0.0, 0.21], [0.1, 0.19], [0.1, 0.05], [0.1, 0.42], [0.6, 1.36], [1.4, 2.27], [1.9, 2.37], [2.3, 2.55], [2.5, 2.31], [2.6, 2.24]], "other_bands'_tops_eV": ["2.90", "3.90", "3.14 (unfinished)"], "moved_with_spin": false, "rise_in_the_cell's_pressure_from_start_to_top_GPa": 2.17}}, {"cell": 2, "took_the_site_of_a_host_atom": "Ru", "solution_energy_eV": {"r²SCAN": -0.31, "PBEsol": -0.14, "RPBE": 0.02}, "barrier_eV": {"r²SCAN": 1.85, "PBEsol": 1.78, "RPBE": 1.49}, "top_over_the_element_eV": {"r²SCAN": 1.54, "PBEsol": 1.64, "RPBE": 1.52}, "end_over_start_eV": {"r²SCAN": 0.34, "PBEsol": 0.23, "RPBE": 0.13}, "log10_of_the_hop's_rate_per_s": {"100 °C": {"r²SCAN": -12.1, "PBEsol": -11.2, "RPBE": -7.3, "spread": 4.8}, "400 °C": {"r²SCAN": -0.7, "PBEsol": -0.2, "RPBE": 2.0, "spread": 2.7}}, "in_r²SCAN": {"start's_distance_from_the_void_Å": 1.3, "at_the_start": {"neighbours": {"N": {"count": 4, "shortest_Å": 2.38, "mean_Å": 2.63}, "Ru": {"count": 9, "shortest_Å": 2.7, "mean_Å": 2.96}, "W": {"count": 6, "shortest_Å": 3.17, "mean_Å": 3.5}}, "charge_e": 1.7, "volume_Å³": 12.7, "moment_μB": 0.0, "atoms_near": "N 1.20 -0.75 -1.91; N -1.29 1.22 -1.87; Ru 0.13 -0.33 2.67; Ru -2.00 -1.82 0.06; N -1.97 1.62 0.94; Ru -0.14 2.70 -0.83; Ru 2.00 1.21 1.62; N -1.62 -1.16 2.05; Ru 2.14 -1.57 1.48; Ru -0.49 -2.03 -2.27; Ru -0.25 2.47 1.88; Ru 2.01 1.32 -2.03; W 0.03 0.39 -3.15; Ru 0.51 -3.19 -0.08; W 2.67 -1.73 -1.05; N -3.36 -0.10 -0.57; W -2.52 -0.41 -2.28"}, "host_atoms_displaced_over_1_Å_at_the_start": {"N": 1, "Ru": 1}, "rise_in_the_cell's_pressure_on_insertion_GPa": 4.37, "estimated_change_at_a_relaxed_volume_eV": {"solution_energy": -0.33, "barrier": -0.22}, "at_the_top": {"neighbours": {"N": {"count": 2, "shortest_Å": 2.26, "mean_Å": 2.28}, "Ru": {"count": 10, "shortest_Å": 2.67, "mean_Å": 3.04}, "W": {"count": 3, "shortest_Å": 3.01, "mean_Å": 3.25}}, "charge_e": 1.7, "volume_Å³": 12.7, "moment_μB": 0.0, "atoms_near": "N -1.39 -0.88 -1.55; N -1.96 0.03 1.21; Ru -0.43 0.27 2.62; Ru 2.78 0.70 0.24; Ru 0.53 2.85 0.23; Ru 2.24 -0.86 -1.64; Ru 1.89 -1.10 1.99; Ru 0.98 1.84 -2.16; W -2.96 0.12 -0.54; W 0.10 -1.76 -2.54; Ru -2.09 2.04 1.04; Ru -1.70 2.17 -1.66; Ru 0.22 -3.24 -0.06; N 2.78 1.13 -1.74; N 1.56 -2.75 -1.44; Ru -0.23 -2.40 2.57"}, "moving_most_across_the_top": "Ru, 3.2 Å from the guest", "at_the_end": {"neighbours": {"N": {"count": 2, "shortest_Å": 2.26, "mean_Å": 2.3}, "Ru": {"count": 10, "shortest_Å": 2.69, "mean_Å": 3.01}, "W": {"count": 3, "shortest_Å": 3.0, "mean_Å": 3.28}}, "charge_e": 1.7, "volume_Å³": 12.4, "moment_μB": 0.0}, "jump_Å": 2.32, "neighbours_left_behind": 9, "other_atoms_that_moved_over_1_Å": ["Ru 2.8", "W 2.8", "Ru 2.6"], "band": [[0.0, 0.0], [0.2, 0.91], [0.5, 1.24], [0.5, 0.93], [0.5, 0.65], [0.9, 1.19], [1.3, 1.58], [2.2, 1.84], [2.3, 1.07], [2.3, 0.58], [2.3, 0.47]], "moved_with_spin": false, "rise_in_the_cell's_pressure_from_start_to_top_GPa": 1.33}}, {"cell": 3, "doubts": ["Some of these results are doubtful; see the notes after them."], "solution_energy_eV": {"r²SCAN": -2.37, "PBEsol": -2.57, "RPBE": -1.88}, "barrier_eV": {"r²SCAN": 2.08, "PBEsol": 2.01, "RPBE": 1.84}, "top_over_the_element_eV": {"r²SCAN": -0.29, "PBEsol": -0.56, "RPBE": -0.04}, "end_over_start_eV": {"r²SCAN": 1.78, "PBEsol": 1.72, "RPBE": 1.49}, "log10_of_the_hop's_rate_per_s": {"100 °C": {"r²SCAN": -15.2, "PBEsol": -14.3, "RPBE": -12.0, "spread": 3.2}, "400 °C": {"r²SCAN": -2.4, "PBEsol": -1.9, "RPBE": -0.6, "spread": 1.8}}, "host_settled_by_eV": {"r²SCAN": 0.34}, "in_r²SCAN": {"start's_distance_from_the_void_Å": 0.3, "at_the_start": {"neighbours": {"N": {"count": 6, "shortest_Å": 2.32, "mean_Å": 2.53}, "Ru": {"count": 6, "shortest_Å": 2.67, "mean_Å": 3.11}, "W": {"count": 5, "shortest_Å": 2.96, "mean_Å": 3.24}}, "charge_e": 1.8, "volume_Å³": 12.2, "moment_μB": 0.0, "atoms_near": "N 2.23 -0.33 -0.55; N -1.43 1.79 0.67; N -1.95 -1.44 -0.54; N -0.57 0.43 -2.42; N 1.07 2.27 -0.49; Ru -2.39 0.52 -1.06; Ru 1.59 0.96 -2.12; Ru 0.59 -1.95 1.99; N -1.30 -1.31 2.23; W -1.63 0.65 2.38; W 1.64 -2.45 -0.29; W 2.80 1.35 0.49; N 1.29 -1.91 -2.19; Ru 0.97 0.81 2.98; W -0.76 3.11 -0.72; Ru -0.83 -3.17 -0.43"}, "host_atoms_displaced_over_1_Å_at_the_start": {"N": 1}, "rise_in_the_cell's_pressure_on_insertion_GPa": 1.8, "estimated_change_at_a_relaxed_volume_eV": {"solution_energy": -0.09, "barrier": -0.16}, "at_the_top": {"neighbours": {"N": {"count": 4, "shortest_Å": 2.34, "mean_Å": 2.45}, "Ru": {"count": 4, "shortest_Å": 2.82, "mean_Å": 3.19}, "W": {"count": 6, "shortest_Å": 2.79, "mean_Å": 3.23}}, "charge_e": 1.79, "volume_Å³": 13.9, "moment_μB": 0.0, "atoms_near": "N -1.88 1.37 -0.29; N 0.75 1.78 -1.41; N 1.68 -0.87 -1.51; N -1.55 -1.75 1.25; W -2.54 0.05 1.16; Ru 0.24 -2.63 0.98; W 2.68 0.74 -0.70; Ru -2.57 0.07 -1.90; Ru 1.12 0.45 -2.99; N 2.37 2.17 0.65; N -2.29 -1.87 -1.47; W -1.06 2.60 -1.76; W 1.25 -2.84 -1.32; N -0.15 3.05 1.48; N -0.93 0.12 -3.28; W 2.61 -1.00 2.00; Ru 0.97 0.63 3.31; N 2.27 -2.62 0.74"}, "moving_most_across_the_top": "the guest", "at_the_end": {"neighbours": {"N": {"count": 5, "shortest_Å": 2.39, "mean_Å": 2.54}, "Ru": {"count": 4, "shortest_Å": 2.85, "mean_Å": 3.37}, "W": {"count": 7, "shortest_Å": 2.85, "mean_Å": 3.17}}, "charge_e": 1.76, "volume_Å³": 13.5, "moment_μB": 0.0}, "jump_Å": 2.18, "neighbours_left_behind": 8, "other_atoms_that_moved_over_1_Å": ["Ru 1.5", "W 1.3", "Ru 1.1"], "band": [[0.0, 0.0], [0.1, 0.22], [0.1, 0.48], [0.1, 0.95], [0.2, 1.55], [0.2, 1.75], [0.4, 1.77], [1.2, 2.04], [1.8, 1.92], [2.1, 1.8], [2.2, 1.68]], "other_bands'_tops_eV": ["2.40", "4.27 (unfinished)", "2.97 (unfinished)"], "moved_with_spin": false, "rise_in_the_cell's_pressure_from_start_to_top_GPa": 1.53}, "notes_on_the_results": {"doubts": ["The host settled by 0.3 eV around this guest, so its cell is no longer quite the one that other guests met."]}}, {"cell": 3, "solution_energy_eV": {"r²SCAN": -2.46, "PBEsol": -2.65, "RPBE": -2.13}, "barrier_eV": {"r²SCAN": 0.33, "PBEsol": 0.43, "RPBE": 0.26}, "top_over_the_element_eV": {"r²SCAN": -2.13, "PBEsol": -2.21, "RPBE": -1.87}, "end_over_start_eV": {"r²SCAN": -0.75, "PBEsol": -0.8, "RPBE": -0.95}, "log10_of_the_hop's_rate_per_s": {"100 °C": {"r²SCAN": 8.5, "PBEsol": 7.1, "RPBE": 9.4, "spread": 2.3}, "400 °C": {"r²SCAN": 10.7, "PBEsol": 9.9, "RPBE": 11.2, "spread": 1.3}}, "host_settled_in_another_run_by_eV": {"r²SCAN": 0.34}, "in_r²SCAN": {"start's_distance_from_the_void_Å": 2.8, "at_the_start": {"neighbours": {"N": {"count": 5, "shortest_Å": 2.26, "mean_Å": 2.4}, "Ru": {"count": 7, "shortest_Å": 2.7, "mean_Å": 3.19}, "W": {"count": 5, "shortest_Å": 3.19, "mean_Å": 3.51}}, "charge_e": 1.92, "volume_Å³": 12.7, "moment_μB": 0.0, "atoms_near": "N 1.44 1.52 -0.87; N -2.16 -0.65 -0.47; N 0.02 -0.54 2.24; N -1.21 1.81 1.23; N 1.21 -0.82 -2.21; Ru 1.56 -1.55 1.57; Ru 0.45 1.36 -2.60; Ru 0.35 3.01 0.31; N -0.05 -2.94 -1.06; Ru -2.16 0.54 -2.25; Ru 1.96 -2.31 -0.95; W -3.04 0.70 0.70; W -2.02 -2.57 -0.74; W 2.92 0.35 -1.77; N -2.52 2.19 -0.83; Ru 1.59 0.60 3.16"}, "host_atoms_displaced_over_1_Å_at_the_start": {"N": 6, "Ru": 1, "W": 3}, "rise_in_the_cell's_pressure_on_insertion_GPa": 2.06, "estimated_change_at_a_relaxed_volume_eV": {"solution_energy": -0.11, "barrier": -0.06}, "at_the_top": {"neighbours": {"N": {"count": 5, "shortest_Å": 2.23, "mean_Å": 2.38}, "Ru": {"count": 8, "shortest_Å": 2.82, "mean_Å": 3.29}, "W": {"count": 5, "shortest_Å": 3.01, "mean_Å": 3.63}}, "charge_e": 1.94, "volume_Å³": 12.8, "moment_μB": 0.0, "atoms_near": "N 0.26 -1.08 1.93; N 1.92 0.81 -0.95; N -1.68 -1.30 -0.92; N -0.47 1.98 1.22; N -2.09 1.42 -0.92; Ru 0.84 2.68 -0.23; Ru 1.75 -2.06 1.18; W -3.00 -0.24 0.09; Ru 0.83 0.67 -2.88; Ru -1.83 -0.06 -2.58; N 1.49 -1.38 -2.60; Ru 1.91 0.01 2.83; Ru 3.45 0.08 0.43"}, "moving_most_across_the_top": "N, 2.4 Å from the guest", "at_the_end": {"neighbours": {"N": {"count": 7, "shortest_Å": 2.26, "mean_Å": 2.52}, "Ru": {"count": 4, "shortest_Å": 2.94, "mean_Å": 3.31}, "W": {"count": 8, "shortest_Å": 3.08, "mean_Å": 3.51}}, "charge_e": 2.02, "volume_Å³": 13.0, "moment_μB": 0.0}, "jump_Å": 2.58, "neighbours_left_behind": 10, "other_atoms_that_moved_over_1_Å": ["W 2.1", "N 1.3", "Ru 1.1"], "band": [[0.0, 0.0], [0.4, 0.26], [0.8, 0.33], [1.1, 0.13], [1.1, 0.14], [1.1, -0.24], [1.1, -0.26], [1.1, -0.57], [1.8, -0.35], [2.4, -0.7], [2.6, -0.85]], "other_bands'_tops_eV": ["0.33", "2.25 (unfinished)"], "moved_with_spin": false, "rise_in_the_cell's_pressure_from_start_to_top_GPa": 0.61}}], "run_times": ["a search for paths on the learned potential PET-MAD-S 1.6 (109 atoms): 6,648 s on 16 vCPUs (AMD EPYC).", "r²SCAN relaxations and elastic bands in our DFT code, for a guest in a void, 16 runs (109 atoms): 35 to 255 s each on one H100.", "searches for saddles and their ends with a learned potential, and not DFT, 8 runs (109 atoms): 4 to 118 s each on one shared H100.", "searches for lower electronic states, and single points in r²SCAN, PBEsol and RPBE, in our DFT code, 8 runs (108 to 109 atoms): 36 to 131 s each on one H100.", "a search for paths on the learned potential PET-MAD-S 1.6, 5 runs (109 atoms): 1,177 to 1,875 s each on 4 vCPUs (AMD EPYC, Intel Xeon).", "r²SCAN relaxation of an element's crystal in our DFT code (2 atoms): 22 s on 8 vCPUs (AMD EPYC).", "PBEsol relaxation of an element's crystal in our DFT code (2 atoms): 14 s on 8 vCPUs (AMD EPYC).", "RPBE relaxation of an element's crystal in our DFT code (2 atoms): 13 s on 8 vCPUs (AMD EPYC).", "searches for lower electronic states, and single points in r²SCAN, PBEsol and RPBE, in our DFT code, 2 runs (108 atoms): 39 to 40 s each on one H200."]}